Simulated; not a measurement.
{"formula": "Tl4Pa3NpO12", "space_group": "Im-3m", "property": "magnetic ordering temperature, exchange couplings and magnons", "method": {"name": "r²SCAN fit to collinear orders' energies, with a classical Monte Carlo", "program": "The DFT code and UppASD 6.0.2", "known_error": "Our tests had too few crystals with such spins to give its error."}, "notes": ["These values belong to the calculated collinear order, which may well not be the real one, and another order would have others.", "The couplings are from the energies of collinear orders, with the relaxed crystal held. 4 runs were made, in cells of up to 40 atoms. The k-meshes have 18 to 27 points. The order's distortion, which is averaged out of the structure, is left out of these runs too. It lowers the calculated order, so the model can understate that order's stability and its ordering temperature.", "The Curie–Weiss temperature is much rougher than an ordering temperature, and can have the wrong sign where couplings compete.", "With the same couplings, quantum spins S would have mean-field and Curie–Weiss temperatures (S + 1)/S times as large as these classical ones.", "The remaining notes are on the crystal's structure and ground state.", "Few compounds of Pa have been made, so a missing competing phase is likelier than usual.", "A partly filled 5f shell has several states in r²SCAN, and a calculation can end in one that is up to 0.1 eV per atom above the lowest, with another gap and another ranking of the magnetic orders.", "The ground state's moments on neptunium are the spins alone, without the orbital moments that spin–orbit coupling brings. The real moments on neptunium, and their order, may be quite different, or they may vanish.", "r²SCAN puts the filled 5f levels of neptunium too high and the empty ones too low, so the real gap may be much wider than r²SCAN's, as it was by 1.5 to 2 eV in our tests of three dioxides.", "With spin–orbit coupling a gap in r²SCAN is usually too narrow, so it needn't be nearer the real one than the gap without.", "r²SCAN can choose the wrong magnetic order, or give one to a crystal that really has none."], "caution": "Some of these results are doubtful; see the notes after them.", "values": {"neel_temperature_K": null}, "structure": {"cell": {"a": 8.725}, "sites": [["Tl", "8c", 0.25, 0.25, 0.25], ["Pa", "6b", 0, 0.5, 0.5], ["Np", "2a", 0, 0, 0], ["O", "12d", 0.25, 0, 0.5], ["O", "12e", 0.2479, 0, 0]], "relaxed_in": "r²SCAN", "starting_structure": "a calculated one from the Alexandria database"}, "ground_state": {"method": "r²SCAN", "program": "dft", "energy_above_hull_meV_per_atom": 15, "magnetic_order": "antiferromagnetic"}, "notes_on_the_results": {"notes": ["Because of the f moments of Np, none of the figures below is given as a value.", "They are fitted to E = −Σ J e·e over pairs of unit vectors, so a positive J favours parallel spins. There are 2 couplings, out to 8.7 Å, which take in those of longer bonds. They have as many terms as there are energies, so nothing tests the fit. The spins are Np 2.0 μB, by the orders' net moments. Spin–orbit coupling is left out, and the functional describes the f moments of Np badly, so what follows may be far from the truth.", "The chief couplings in meV, each with the first atom's number of such neighbours and how their spins lie: Np–Np +0.84 (8 at 7.56 Å, half opposed), −1.12 (6 at 8.73 Å, 67% opposed).", "All of one atom's couplings add up to: Np +2.24 meV. In such a sum each counts as positive where it favours this order. In the model, parallel spins lie 1.1 meV per spin above this order, with the structure held.", "Cooled in UppASD, the model ends in a spiral or canted state, 2.2 meV per spin below this order. That gain is 66.7% of the cooled state's energy. In that state the Np–Np pairs at 7.56 Å that are opposed in this order have a mean cosine of 0.00, and the Np–Np pairs at 8.73 Å that are parallel in this order have a mean cosine of −1.00.", "In a classical Monte Carlo (UppASD) the cooled state orders at 18 K, against 26 K in mean field. That state isn't the collinear order that was calculated. The order's stiffness depends on distant couplings, which stand in for all longer ones, so the Monte Carlo's figure is rough. The Curie–Weiss temperature is +0.12 K for these classical spins.", "The remaining notes are on the crystal's structure and ground state.", "In its magnetic order, a distortion strains the crystal by up to 0.3% and shifts atoms by up to 0.07 Å, which is averaged out in the structure that is given.", "The ground state's band edges weren't searched for again with spin–orbit coupling, so its gap with that may be too wide."]}, "run_times": {"this_property": ["r²SCAN single point, 2 runs (40 atoms, 18 k-points, spin-polarised): 34 to 63 s each on 16 vCPUs (Intel Xeon).", "r²SCAN single point, 2 runs (40 atoms, 3×3×3 k-mesh, spin-polarised): 2.1 to 3.2 min each on 4 vCPUs (Intel Xeon).", "UppASD, classical Heisenberg Monte Carlo temperature scan with the model's ground state (2 spins and 14 couplings per cell, supercells of some thousands of spins): 23 s on 16 vCPUs (Intel Xeon).", "Together these used 53 vCPU-minutes."]}}